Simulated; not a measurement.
{"formula": "Ba2HgO3", "space_group": "R-3m", "property": "effective masses", "method": {"name": "r²SCAN without spin–orbit coupling or phonons, as the bare bands' conductivity masses, averaged over each edge's carriers at 300 K", "program": "The DFT code and BoltzTraP2 26.3.1", "known_error": "We have no test on bands as narrow as its holes', whose masses depend strongly on the functional, and whose real carriers often hop as small polarons, while in our tests the electrons' masses of 12 semiconductors were 8% off HSE06's."}, "notes": ["A carrier's mass is the harmonic mean over directions.", "The distance to the next band is the least at one k-point, among the states within 0.1 eV of the edge.", "Spin–orbit coupling on its heavy atoms can change the masses markedly.", "Coordinates of k are in the reciprocal axes of the conventional cell.", "The remaining notes are on the crystal's structure and ground state.", "The gap in r²SCAN is typically 20 to 30% too narrow, by our tests."], "values": {"electron_mass_mₑ": 1.3, "electron_masses_by_direction_mₑ": {"in the ab plane": 0.95, "along c": 5.6}, "electron_density_of_states_mass_mₑ": 3.3, "effective_density_of_conduction_states_at_300_K_per_cm3": 1.5e+20, "conduction_bottom_at": "zone-boundary point k = (0.5, 0, 0.5)", "distance_to_the_next_conduction_band_eV": 1.0, "hole_mass_mₑ": 3.4, "hole_masses_by_direction_mₑ": {"in the ab plane": 3.4, "along c": 3.5}, "hole_density_of_states_mass_mₑ": 7.9, "effective_density_of_valence_states_at_300_K_per_cm3": 5.6e+20, "valence_top_at": "zone-boundary point k = (0.5, 0, 0.5)", "distance_to_the_next_valence_band_eV": 0.0}, "structure": {"cell": {"a": 4.028, "c": 29.076}, "sites": [["Ba", "6c", 0, 0, 0.2208], ["Hg", "3a", 0, 0, 0], ["O", "3b", 0, 0, 0.5], ["O", "6c", 0, 0, 0.0675]], "relaxed_in": "r²SCAN", "starting_structure": "a calculated one, made by putting other elements into a structure from the Materials Project or the Crystallography Open Database and relaxing it with the learned potential PET-OMat"}, "ground_state": {"method": "r²SCAN", "program": "dft", "energy_above_hull_meV_per_atom": 8, "magnetic_order": "none"}, "run_times": {"this_property": ["r²SCAN single point with band energies, 3 runs (6 atoms, 100 k-points): from 8 s (bands at 49 k-points) to 29 s (bands at 279 k-points) on 4 vCPUs (Intel Xeon), summing to 55 s.", "r²SCAN single point with band energies, 2 runs (6 atoms, 100 k-points, bands at 320 k-points): 8 to 10 s each on 16 vCPUs (AMD EPYC).", "BoltzTraP2, band interpolation and Boltzmann transport (6 atoms, 4 bands, 540 irreducible k-points): 7 s on 4 vCPUs (Intel Xeon).", "Together these used 8.9 vCPU-minutes."]}}